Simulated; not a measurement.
{"formula": "La2RuSn4", "space_group": "Amm2", "property": "optical response and colour of a metal", "method": {"name": "r²SCAN", "program": "dft", "known_error": "In our tests on 21 metals, its reflectance near 633 nm missed the measured one by 4 percentage points in the median, but by 19 to 28 in copper, TiN and AuAl₂, and in an earlier test by 38 in VN."}, "notes": ["The spectrum is that of independent particles, without local fields or spin–orbit coupling. The free electrons' damping isn't calculated, but taken as 0.1 eV. The transitions between bands are smeared by 0.1 eV, and their lifetimes, which would smooth peaks and dips, are left out.", "A reflectance is a flat surface's at normal incidence, and the colour is that of its mirror reflection in daylight. They and ε are means over polarisations. The film is free-standing and has that mean ε, and the sunlight is AM1.5G. The sphere is far smaller than the wavelength, and a value for a range is a mean over photon energy.", "r²SCAN misplaces the f levels of La, so the transitions from or to them are unreliable.", "The lowest plasmon is taken as the first energy at which ε₁ rises through zero with an ε₂ under 2, or under 5 if that zero is sharp. The strongest peak of energy loss can lie far higher. Over 8 eV ε₁ often grazes zero, so the plasmon can be many eV wide, and another zero could have counted. Its energy hasn't been tested against measurement."], "structure": {"cell": {"a": 4.628, "b": 4.716, "c": 17.349}, "sites": [["La", "2a", 0, 0, 0], ["La", "2b", 0.5, 0, 0.2073], ["Ru", "2a", 0, 0, 0.7969], ["Sn", "2a", 0, 0, 0.3634], ["Sn", "2a", 0, 0, 0.6482], ["Sn", "2b", 0.5, 0, 0.535], ["Sn", "2b", 0.5, 0, 0.8642]], "relaxed_in": "r²SCAN", "starting_structure": "a calculated one from the Materials Project"}, "values": {"unscreened_plasma_energy_of_free_electrons_eV": 2.76, "least_unscreened_plasma_energy_over_polarisations_eV": 1.87, "polarisation_of_plasmon_and_onset": "along a", "lowest_plasmon_eV": 12.85, "interband_onset_eV": null, "reflectance_percent": {"450 nm": 47, "550 nm": 49, "633 nm": 51, "650 nm": 51}, "permittivity_at_633_nm": {"ε1": 3.0, "ε2": 19}, "interband_ε2": {"0.5 eV": 56, "0.75 eV": 30, "1 eV": 25, "1.25 eV": 20, "1.5 eV": 21, "2 eV": 19, "3 eV": 13, "5 eV": 8.2}, "colour_CIELAB": {"L*": 76, "a*": 0, "b*": 2, "C*": 2}, "sunlight_absorbed_by_an_opaque_piece_percent": 48, "daylight_through_a_10_nm_film_percent": 27, "width_of_hyperbolic_range_eV": 0.0, "absorption_of_a_small_sphere_in_water_um2_per_um3": {"400 to 700 nm": 15, "700 to 1350 nm": 5.5}, "mean_interband_ε2_from_800_to_2500_nm": 27}, "ground_state": {"method": "r²SCAN", "program": "dft", "energy_above_hull_meV_per_atom": 42, "magnetic_order": "none"}, "notes_on_the_results": {"notes": ["The free electrons' plasma energy is 2.76 eV (3.5 along a, 2.6 along b and 1.9 along c). The plasmon is given for light polarised along a, where the crystal conducts best. That polarisation's ε₁ first rises through zero at 1.09 eV, but with an ε₂ of 18 that is too damped to count as a plasmon. The lowest zero that is sharp, or has little loss, is the plasmon at 12.85 eV.", "For light polarised along a, the ε₂ of the transitions between bands is already over 1 at 0.3 eV, the lowest energy that is looked at, so no onset is given. A clear window, in which it stays under 1 just above the plasmon, is looked for only where the plasmon lies under 5 eV.", "At 633 nm, by axis, ε is 6.3 + 17i along a, 5.4 + 18i along b and −2.7 + 22i along c. Depending on the polarisation, it reflects 47% along a, 48% along b and 58% along c, a contrast of 11 points.", "The absorption of a small sphere of it in water has no strong, clear peak between 0.5 and 5 eV, but rises to 64 μm² per μm³ by 5 eV. The sphere's plasmon needs ε₁ near −3.5 and a small ε₂.", "From 1.56 eV to 3.66 eV, ε₁ is negative for one polarisation and positive for another, and that is the widest of several such stretches. But to count as hyperbolic it has to be larger in size than ε₂ in both, and no such range is 0.05 eV wide. Within that stretch it comes nearest at 2.36 eV, where ε is 5.5 + 19i along a, 7.1 + 13i along b and −4.6 + 16i along c.", "The remaining notes are on the crystal's structure and ground state.", "The crystal lies 42 meV per atom above another structure of this formula, one built by analogy in space group Pnma."]}, "run_times": {"this_property": ["r²SCAN single point with independent-particle optics (7 atoms, 336 k-points, 168-point k-mesh for the optics, 131 bands, k·p interpolation between the k-points): 1.8 min on 4 vCPUs (AMD EPYC)."]}}